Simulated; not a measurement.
{"formula": "Sc2ZrAg", "space_group": "Imm2", "property": "orbital make-up of the electronic states", "method": {"name": "r²SCAN, with Löwdin's projections of the states", "program": "our DFT code", "known_error": "In our tests on 61 crystals, our DFT code and VASP agreed within 0.05 eV on a centre and 1 point on a share nine times in ten, but another choice of orbitals often changes a share by 10 to 60% of itself, and typically moves a centre by 0.1 eV, or by 0.3 for an early metal's d and 0.7 for a metal's p."}, "notes": ["Our DFT code projects the states on free atoms' orbitals, made orthogonal by Löwdin's method, and our own script averages over energy, so counts and shares are approximate.", "A shell's centre is the mean energy of the middle 80% of its filled states, over all its element's atoms, and its marks are the means around their 10% and 90% points. Its count includes its share of the bonds, so a formally empty shell has one too.", "Energies are from the Fermi level, and states are counted down to −12 eV, or −17 for Sc 3d and Zr 4d. A shell may have gaps between its marks, so its centre is a mean and needn't be a level. Weight in a distant band can pull a mark far out, and the centre too.", "Densities of states are of both spins, and are converged to about 5%, except beside narrow peaks and in dips. Those at the Fermi level are averaged over about 0.1 eV, so beside a steep edge they take in its tail.", "The rest of the states lies in shells that aren't named, such as most elements' outer s, or in no orbital, as between the atoms. Most metals' empty p shells aren't projected on, so their neighbours' counts and shares take in part of that weight.", "The d shell of Sc is wide enough to take in part of the neighbours' states, so its weight in the filled states and at the Fermi level can be too high."], "caution": "The crystal's structure or ground state is in some doubt; see the notes after the results.", "structure": {"cell": {"a": 3.43, "b": 4.894, "c": 10.416}, "sites": [["Sc", "2a", 0, 0, 0], ["Sc", "2b", 0, 0.5, 0.2218], ["Zr", "2a", 0, 0, 0.4516], ["Ag", "2b", 0, 0.5, 0.7197]], "relaxed_in": "r²SCAN", "starting_structure": "a calculated one from the Alexandria database"}, "values": {"filled_shells": {"Sc 3d": {"electrons_per_atom": 1.8, "centre_eV": -1.19, "lower_mark_eV": -3.6, "upper_mark_eV": -0.3}, "Zr 4d": {"electrons_per_atom": 3.3, "centre_eV": -1.2, "lower_mark_eV": -3.2, "upper_mark_eV": -0.3}, "Ag 4d": {"electrons_per_atom": 9.7, "centre_eV": -5.37, "lower_mark_eV": -5.7, "upper_mark_eV": -5.0}}, "states_at_the_fermi_level_per_eV_per_atom": 0.71, "mean_states_per_eV_per_atom_in_ranges_from_the_fermi_level": {"−1.5 to 0 eV": 0.97, "−0.3 to 0 eV": 0.69, "0 to 0.3 eV": 1.2, "0 to 1.5 eV": 1.18}, "shares_at_the_fermi_level_percent": {"Sc 3d": 42, "Zr 4d": 41, "Ag 4d": 3, "the rest": 14}, "states_at_the_fermi_level_per_eV_per_atom_of_its_element": {"Sc 3d": 0.6, "Zr 4d": 1.17, "Ag 4d": 0.077}}, "ground_state": {"method": "r²SCAN", "program": "our DFT code", "energy_above_hull_meV_per_atom": 101, "magnetic_order": "none"}, "notes_on_the_results": {"notes": ["Within 1.5 eV of the Fermi level the density of states, per eV and atom and averaged over about 0.1 eV, is highest (1.88) at the upper end of that range. Within 1.5 eV of the Fermi level it is lowest (0.58) at +1.15 eV.", "The remaining notes are on the crystal's structure and ground state.", "Another structure of this formula, one from Alexandria in space group P4/mmm, lies 71 meV per atom below the crystal."]}, "run_times": {"this_property": ["Our DFT code, r²SCAN single point with density of states (4 atoms, 11×11×11 k-mesh, 20×20×20 k-mesh for the density of states): 47 s on 16 vCPUs (Intel Xeon)."]}}